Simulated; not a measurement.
{"formula": "Fe2MnSi", "space_group": "Fm-3m", "property": "relaxed structure and ground state", "method": {"name": "rVV10", "program": "VASP 6.6.1", "in_general": "The crystal is relaxed with density functional theory in VASP, a plane-wave PAW code, using rVV10, a nonlocal van der Waals functional, with spin. DFT starts from a learned potential's guess (PET-MAD or PET-OMat) where that lies near the starting structure, and from the starting structure too where the guess goes far. A few collinear magnetic orders are tried wherever a moment survives, and the relaxation keeps the starting symmetry unless such an order lowers it. All this is at 0 K, for perfectly ordered crystals, without zero-point energy, spin–orbit coupling or a Hubbard U. VASP gives the energies, forces and stresses, and our own optimiser moves the atoms and the cell, with the stress corrected for the finite cutoff.", "caveats": ["This functional's exchange is a GGA's, which makes a magnetic insulator's gap far too narrow, or closes it. In our test rev-vdW-DF2 gave NiCl₂ 1.0 eV, where HSE06 gave 4.2."]}, "notes": ["This functional's exchange is a GGA's, which makes a magnetic insulator's gap far too narrow, or closes it. In our test rev-vdW-DF2 gave NiCl₂ 1.0 eV, where HSE06 gave 4.2."], "caution": "Some of these results are doubtful; see the notes after them.", "values": {"volume_Å3_per_atom": 11.03, "density_g_per_cm3": 7.33, "formation_energy_eV_per_atom": -0.3, "band_gap_eV": 0.0, "magnetic_order": "antiferromagnetic", "net_spin_moment_μB_per_formula_unit": 0.0, "largest_atomic_spin_moment_μB": 2.36}, "structure": {"cell": {"a": 5.609}, "sites": [["Fe", "8c", 0.25, 0.25, 0.25], ["Mn", "4a", 0, 0, 0], ["Si", "4b", 0.5, 0.5, 0.5]], "relaxed_in": "rVV10", "starting_structure": "a calculated one from the Materials Project", "before_relaxation": {"space_group": "Fm-3m", "cell": {"a": 5.547}, "sites": [["Fe", "8c", 0.25, 0.25, 0.25], ["Mn", "4a", 0, 0, 0], ["Si", "4b", 0.5, 0.5, 0.5]]}}, "notes_on_the_results": {"notes": ["Relaxed Fe₂MnSi: space group Fm-3m, 4 atoms in the primitive cell, 11.03 Å³ per atom, 7.33 g/cm³", "Neighbours: Fe has 4 Mn at 2.43 Å, 4 Si at 2.43 Å and 6 Fe at 2.80 Å. Mn has 8 Fe at 2.43 Å and 6 Si at 2.80 Å. Si has 8 Fe at 2.43 Å and 6 Mn at 2.80 Å. The shortest Mn–Mn distance is 3.97 Å and Si–Si 3.97 Å.", "Formation energy: −0.300 eV per atom, from ferromagnetic bcc Fe (space group Im-3m), antiferromagnetic γ-Mn (space group I4/mmm, not its usual form) and Si (space group Fd-3m).", "Magnetism: antiferromagnetic, with no net moment. Spins are opposed in 1/4 of the Fe–Mn pairs at 2.43 Å and in half of the Fe–Fe pairs at 2.80 Å. The moments within atomic spheres, whose radii are about 0.4 of each atom's shortest bond and so grow with it, are Fe ±0.60, Mn ±2.36 μB.", "This is the lowest state found from 14 collinear starts. On the structure relaxed from parallel spins, rougher runs with fewer k-points give the states these energies in meV per Fe or Mn atom, by the share of Mn–Mn pairs that are opposed: this order (half at 3.96 Å and all at 5.60 Å), −4.1; parallel, 0; half at 3.96 Å and 2/3 at 5.60 Å, +14.8; 2/3 at 3.96 Å and none at 5.60 Å, +31. With each relaxed and with the full k-points, this state lies 8.4 meV per Fe or Mn atom below parallel spins. The list leaves out the state without moments, which lies at +292.", "This order shifts atoms by up to 0.02 Å, which is averaged out in the structure above.", "Band gap (rVV10): none, so it is a metal. The density of states at the Fermi level, averaged over about 0.1 eV, is 0.81 per eV per atom."]}, "run_times": {"this_calculation": ["VASP, rVV10 single point, 18 runs: from 19 s (4 atoms, 5×5×5 k-mesh, spin-polarised, light settings) to 6.6 min (8 atoms, 256 k-points, spin-polarised, light settings) on 16 vCPUs, summing to 40 min.", "VASP, rVV10 single point (16 atoms, 128 k-points, spin-polarised, light settings): 4.3 min on 32 vCPUs (Intel Xeon).", "The learned potential PET-OMat, finite-difference Hessian to precondition DFT's relaxation, 6 runs: from 6 s (4 atoms) to 11 s (8 atoms) on 4 vCPUs (Intel Xeon), summing to 46 s.", "VASP, rVV10 relaxation, 6 runs (spin-polarised): from 95 s (4 atoms, 432 k-points, 3 steps) to 13 min (8 atoms, 245 k-points, 7 steps) on 16 vCPUs, summing to 37 min.", "VASP, rVV10 single point with band energies (8 atoms, 1,372 k-points, bands at 150 k-points, spin-polarised): 6.9 min on 16 vCPUs (AMD EPYC).", "Together these used 25 vCPU-hours."]}}